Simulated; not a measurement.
{"formula": "MnFePd6", "space_group": "P4/mmm", "property": "orbital make-up of the electronic states", "method": {"name": "r²SCAN, with Löwdin's projections of the states", "program": "our DFT code", "known_error": "In our tests on 61 crystals, our DFT code and VASP agreed within 0.05 eV on a centre and 1 point on a share nine times in ten, but another choice of orbitals often changes a share by 10 to 60% of itself, and typically moves a centre by 0.1 eV, or by 0.3 for an early metal's d and 0.7 for a metal's p."}, "notes": ["Our DFT code projects the states on free atoms' orbitals, made orthogonal by Löwdin's method, and our own script averages over energy, so counts and shares are approximate.", "A shell's centre is the mean energy of the middle 80% of its filled states, over all its element's atoms, and its marks are the means around their 10% and 90% points. Its count includes its share of the bonds, so a formally empty shell has one too.", "Energies are from the Fermi level, and states are counted down to −12 eV. A shell may have gaps between its marks, so its centre is a mean and needn't be a level. Weight in a distant band can pull a mark far out, and the centre too.", "Densities of states are of both spins, and are converged to about 5%, except beside narrow peaks and in dips. Those at the Fermi level are averaged over about 0.1 eV, so beside a steep edge they take in its tail.", "The rest of the states lies in shells that aren't named, such as most elements' outer s, or in no orbital, as between the atoms. Most metals' empty p shells aren't projected on, so their neighbours' counts and shares take in part of that weight.", "The remaining notes are on the crystal's structure and ground state.", "r²SCAN can give a metal moments that are too large, or that the real one lacks, and can choose the wrong order."], "values": {"filled_shells": {"Mn 3d": {"electrons_per_atom": 5.4, "centre_eV": -2.85, "lower_mark_eV": -4.6, "upper_mark_eV": -1.1}, "Fe 3d": {"electrons_per_atom": 6.3, "centre_eV": -3.94, "lower_mark_eV": -5.4, "upper_mark_eV": -1.1}, "Pd 4d": {"electrons_per_atom": 9.3, "centre_eV": -2.81, "lower_mark_eV": -4.9, "upper_mark_eV": -0.9}}, "states_at_the_fermi_level_per_eV_per_atom": 0.65, "mean_states_per_eV_per_atom_in_ranges_from_the_fermi_level": {"−1.5 to 0 eV": 1.34, "−0.3 to 0 eV": 0.79, "0 to 0.3 eV": 0.47, "0 to 1.5 eV": 0.6}, "shares_at_the_fermi_level_percent": {"Pd 4d": 76, "Fe 3d": 6, "Mn 3d": 3, "the rest": 15}, "states_at_the_fermi_level_per_eV_per_atom_of_its_element": {"Mn 3d": 0.13, "Fe 3d": 0.31, "Pd 4d": 0.66}}, "structure": {"cell": {"a": 3.88, "c": 7.751}, "sites": [["Mn", "1a", 0, 0, 0], ["Fe", "1b", 0, 0, 0.5], ["Pd", "1c", 0.5, 0.5, 0], ["Pd", "1d", 0.5, 0.5, 0.5], ["Pd", "4i", 0, 0.5, 0.2548]], "relaxed_in": "r²SCAN", "starting_structure": "a calculated one from the Materials Project"}, "ground_state": {"method": "r²SCAN", "program": "our DFT code", "energy_above_hull_meV_per_atom": 0, "magnetic_order": "ferromagnetic"}, "notes_on_the_results": {"notes": ["Within 1.5 eV of the Fermi level the density of states, per eV and atom and averaged over about 0.1 eV, is highest (2.25) at −1.45 eV. Within 1.5 eV of the Fermi level it is lowest (0.30) at the upper end of that range."]}, "run_times": {"this_property": ["Our DFT code, r²SCAN single point with density of states (8 atoms, 405 k-points, 2,601-point k-mesh for the density of states, spin-polarised): 30 s on 16 vCPUs (AMD EPYC)."]}}